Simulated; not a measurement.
{"formula": "Sr2FeAl3O8", "space_group": "P2_1", "property": "piezoelectric response", "method": {"name": "r²SCAN+U (U = 2.5 eV on Fe), from the Berry phases and stresses of strained cells, the Born charges and the vibrations at Γ, at 0 K, with those charges from Berry phases, and with the electronic permittivity in HSE06, in its magnetic order", "program": "dft", "known_error": "In our tests of r²SCAN on three crystals like wurtzite, d₃₃ was 2 to 20% from the measured one, and a soft crystal's coefficients, or those whose electrons' and atoms' parts largely cancel, can be much further off; none of those tests was on a magnet."}, "notes": ["Perturbation theory here doesn't take r²SCAN with spin, so the electronic permittivity, on which k² and g rest in part, is HSE06's. In our tests HSE06's electronic permittivity was 5% below the measured one in MnO, and 7 to 25% below PBEsol+U's in four oxides.", "The coefficients are the independent ones of one domain, in Voigt's notation, with x along a and y in the plane of a and b. e is for a held strain, and d for a free crystal. Both change sign in the inverted crystal.", "The remaining notes are on the crystal's structure and ground state.", "In our tests on oxides, the gap in r²SCAN with a U missed measured ones by 0.5 eV on average, and was about as often too wide as too narrow.", "r²SCAN+U can choose the wrong magnetic order, or give one to a crystal that really has none."], "caution": "The crystal's structure or ground state is in some doubt; see the notes after the results.", "structure": {"cell": {"a": 5.251, "b": 8.865, "c": 8.473, "beta": 93.91}, "sites": [["Sr", "2a", 0.194, 0, 0.0315], ["Sr", "2a", 0.2528, 0.0095, 0.4869], ["Fe", "2a", 0.2941, 0.3362, 0.8093], ["Al", "2a", 0.1934, 0.6746, 0.3257], ["Al", "2a", 0.2166, 0.6808, 0.7104], ["Al", "2a", 0.2759, 0.3485, 0.205], ["O", "2a", 0.0503, 0.8009, 0.8318], ["O", "2a", 0.0933, 0.4981, 0.7323], ["O", "2a", 0.0995, 0.1588, 0.7888], ["O", "2a", 0.1118, 0.7296, 0.5155], ["O", "2a", 0.3414, 0.4977, 0.3378], ["O", "2a", 0.365, 0.4044, 0.0172], ["O", "2a", 0.3834, 0.8247, 0.268], ["O", "2a", 0.4471, 0.1833, 0.2643]], "relaxed_in": "r²SCAN+U (U = 2.5 eV on Fe)", "starting_structure": "a calculated one from the Materials Project"}, "values": {"largest_longitudinal_e_C_per_m2": 1.01, "largest_longitudinal_d_pC_per_N": 10.4, "largest_shear_d_pC_per_N": 11.4, "size_of_hydrostatic_d_pC_per_N": 7.0, "largest_longitudinal_g_mV_m_per_N": 116, "largest_thickness_coupling_k2_percent": 9.5, "largest_shear_thickness_coupling_k2_percent": 4.7, "largest_clamped_film_e31f_C_per_m2": 0.46, "largest_harvesting_figure_GPa": 2.4, "e_C_per_m2": {"e14": -0.09, "e16": -0.06, "e21": -0.15, "e22": -1.01, "e23": -0.25, "e25": -0.09, "e34": 0.02, "e36": -0.11}, "d_pC_per_N": {"d14": -1.9, "d16": -1.7, "d21": 4.1, "d22": -10.4, "d23": -0.6, "d25": -2.6, "d34": 0.5, "d36": -3.0}, "elastic_constants_GPa": {"C11": 152, "C12": 68.9, "C13": 51.5, "C22": 122, "C23": 36.4, "C33": 120, "C44": 47.6, "C55": 54.1, "C66": 36.7, "C15": 6.5, "C25": -2.6, "C35": 0.7, "C46": 1.0}}, "ground_state": {"method": "r²SCAN+U", "program": "dft", "energy_above_hull_meV_per_atom": 22, "magnetic_order": "antiferromagnetic", "kind_of_order_is_decided_in_this_method": false}, "notes_on_the_results": {"notes": ["The longitudinal e is largest in size along b, at −1.01 C/m². Of that, +0.10 comes from the electrons with the atoms held, and −1.11 from the atoms' shifts.", "A plate's most nearly longitudinal thickness vibration has a coupling k² of up to 9.5%, with the plate's normal along b. Along it, the static permittivity with the cell held is 9.0, and the stiffness against stretching is 122 GPa. A shear thickness vibration's k² is up to 4.7%, with the normal along (x, y, z) = (0.58, 0.81, −0.07). Its motion is along (x, y, z) = (0.77, −0.62, −0.13), with an e of 0.36 C/m² in size and a stiffness at zero field of 33.2 GPa. The static permittivity along that normal is 9.1.", "In a film that its substrate holds in the plane, the transverse coefficient e₃₁,f, which is the charge on its faces for a stretch in the plane, is up to 0.46 C/m² in size, with the film's normal along (x, y, z) = (−0.45, 0.56, 0.70). With that normal, e₃₁,f is −0.46 C/m² for a stretch along (x, y, z) = (0.21, 0.82, −0.53), against −0.04 for one across that. Of the −0.46, +0.13 comes from the electrons with the atoms held, and −0.59 from the atoms' shifts. The harvesting figure e₃₁,f²/ε is up to 2.4 GPa, with the normal along (x, y, z) = (−0.41, 0.56, 0.72), where the film's relative permittivity is 9.9.", "In size, the largest longitudinal d is 10.4 pC/N, along b. The largest voltage coefficient g of a plate with electrodes on its faces, which is d over the free crystal's permittivity, both along its normal, is 116 mV m/N, along b. The largest shear coefficient of any cut is 11.4 pC/N in size, with the field along (x, y, z) = (−0.54, 0.82, 0.19), and the shear in a plane that contains the field. The hydrostatic coefficient, which is the polarisation that an equal pressure on all sides gives, is 7.0 pC/N in size. For a field along the polar axis, in whichever sense gives the larger result, the least of the three principal strain coefficients is −4.4 pC/N.", "For comparison, the crystal was relaxed again and calculated wholly in PBEsol, with a U of 3.5 eV on Fe. Its volume there is 0.8% smaller. Its gap on the k-mesh is then 2.93 eV. That gives a largest longitudinal e of 1.10 C/m² and d of 12.4 pC/N. That relaxation, and any run in PBEsol with phonons or Berry phases, count in this record's times, but not in its values.", "The remaining notes are on the crystal's structure and ground state.", "The magnetic order is undecided, since the lowest states are too close to rank with confidence.", "The gap depends on the order: in r²SCAN+U and on the same k-points, another state, with a net moment of 5.0 μB per formula unit, has a gap that is 0.11 eV narrower."]}, "run_times": {"this_property": ["r²SCAN+U finite-difference Γ-point phonons with their ground state (28 atoms, 24 k-points, spin-polarised): 20 min on 16 vCPUs (AMD EPYC).", "r²SCAN+U single point with Berry-phase polarisation, 92 runs (28 atoms, 45 k-points, spin-polarised): 39 s to 4.8 min each on 4 vCPUs, summing to 2.2 h.", "r²SCAN+U single point with Berry-phase polarisation, 2 runs (28 atoms, 45 k-points, spin-polarised): 25 to 26 s each on 16 vCPUs (AMD EPYC).", "HSE06 single point (28 atoms, 12 k-points, spin-polarised): 78 s on 16 vCPUs (AMD EPYC).", "HSE06 DFPT permittivity and Born charges with their ground state (28 atoms, 12 k-points, further k-points of its own for the field's response, spin-polarised): 12 min on 32 vCPUs (Intel Xeon).", "PBEsol+U single point, 2 runs (28 atoms, spin-polarised): 27 s (24 k-points) and 2.1 min (108 k-points) on 4 vCPUs (Intel Xeon 6975P-C).", "PBEsol+U relaxation (28 atoms, 24 k-points, spin-polarised, 5 steps): 87 s on 4 vCPUs (Intel Xeon Platinum 8375C).", "PBEsol+U single point with band energies (28 atoms, 108 k-points, bands at 101 k-points, spin-polarised): 3.5 min on 4 vCPUs (AMD EPYC 9R45).", "PBEsol+U single point with band energies (28 atoms, 108 k-points, bands at 69 k-points, spin-polarised): 72 s on 16 vCPUs (AMD EPYC).", "PBEsol+U DFPT Γ-point phonons, permittivity and Born charges with their ground state (28 atoms, 45 k-points, further k-points of its own for the field's response, spin-polarised): 14 s on one H100 GPU.", "PBEsol+U single point with Berry-phase polarisation, 9 runs (28 atoms, 45 k-points, spin-polarised): 40 s to 1.9 min each on 4 vCPUs, summing to 11 min.", "Together these used 23 vCPU-hours and 14 s of an H100."]}}